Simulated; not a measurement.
{"formula": "Ca2GdMoO6", "space_group": "P2_1/c", "property": "electric field gradients and quadrupole couplings", "method": {"name": "r²SCAN+U (U = 2.7 eV on Mo)", "program": "dft", "known_error": "In our tests on 74 crystals, none a known magnet or with a U, 83 quadrupole couplings lay typically 10% from the measured ones, but small ones can be far off, and in four salts with nearly degenerate d orbitals Fe's Mössbauer splittings were mostly 1.6 to 3 times too large."}, "notes": ["The gradients are for atoms at rest. Vzz is the tensor's principal value of largest size. A coupling is the size of eQVzz/h, for the isotope's tabulated quadrupole moment Q (Stone, IAEA, INDC(NDS)-0833, 2021). A site's number counts its element's sites in the structure's order.", "Spin–orbit coupling is left out, which can move the gradients at and beside Gd. In our tests it moved some heavy elements' by next to nothing, and Bi's in Bi₂Se₃ by over half.", "The gradient at Gd is less sure than the known error says: in our tests on three metals, Gd's was 0.4 to 1.6 times the measured one.", "The gradients are those of the magnetic state, whose order, uneven filling of the orbitals or slight distortion can give a site a gradient or an asymmetry that the structure's symmetry forbids. Where it makes a site's atoms differ, the largest is given. An NQR line leaves out the hyperfine field of that order, which would split it.", "The remaining notes are on the crystal's structure and ground state.", "The gap in r²SCAN+U may be too narrow, but a U on Mo or W can also open a gap in a crystal that is really a metal.", "r²SCAN+U can choose the wrong magnetic order, or give one to a crystal that really has none."], "caution": "Some of these results are doubtful; see the notes after them.", "structure": {"cell": {"a": 5.57, "b": 5.835, "c": 9.766, "beta": 123.99}, "sites": [["Ca", "4e", 0.2609, 0.0569, 0.7489], ["Gd", "2a", 0, 0, 0], ["Mo", "2d", 0.5, 0, 0.5], ["O", "4e", 0.1517, 0.0546, 0.2679], ["O", "4e", 0.2687, 0.6732, 0.0516], ["O", "4e", 0.393, 0.2117, 0.0687]], "relaxed_in": "r²SCAN+U (U = 2.7 eV on Mo)", "starting_structure": "a guess, made by putting other elements into a known structure and scaling its cell"}, "values": {"sites": {"Ca": {"Vzz_1e21_V_per_m2": -3.19, "asymmetry": 0.7, "isotope": "43Ca", "quadrupole_coupling_size_MHz": 3.15, "highest_NQR_line_MHz": 0.639}, "Gd": {"Vzz_1e21_V_per_m2": 9.6, "asymmetry": 0.98, "isotope": "155Gd", "quadrupole_coupling_size_MHz": 295, "highest_NQR_line_MHz": 169}, "Mo": {"Vzz_1e21_V_per_m2": 6.7, "asymmetry": 0.34, "isotope": "95Mo", "quadrupole_coupling_size_MHz": 3.57, "highest_NQR_line_MHz": 1.05}, "O1": {"Vzz_1e21_V_per_m2": 3.12, "asymmetry": 0.98, "isotope": "17O", "quadrupole_coupling_size_MHz": 1.93, "highest_NQR_line_MHz": 0.513}, "O2": {"Vzz_1e21_V_per_m2": 1.07, "asymmetry": 0.53, "Vzz_axis": "at 81° to its shortest bond (to Mo)", "isotope": "17O", "quadrupole_coupling_size_MHz": 0.662, "highest_NQR_line_MHz": 0.189}, "O3": {"Vzz_1e21_V_per_m2": -3.67, "asymmetry": 0.41, "Vzz_axis": "at 87° to its shortest bond (to Mo)", "isotope": "17O", "quadrupole_coupling_size_MHz": 2.27, "highest_NQR_line_MHz": 0.66}}}, "ground_state": {"method": "r²SCAN+U", "program": "dft", "energy_above_hull_meV_per_atom": 42, "magnetic_order": "ferromagnetic", "kind_of_order_is_decided_in_this_method": false}, "notes_on_the_results": {"notes": ["By Löwdin's projections, O1's p orbital along the axis of Vzz holds 1.61 electrons, and the two across it 1.70 each on average; O2's p orbital along the axis of Vzz holds 1.65 electrons, and the two across it 1.65 each on average; O3's p orbital along the axis of Vzz holds 1.73 electrons, and the two across it 1.64 each on average. These counts move charge from anions to cations, so they compare only between sites with like neighbours, and to about 0.03 electron. In our tests an imbalance of under 0.2 electron followed the gradient poorly.", "Where the asymmetry is near 1, Vzz's sign and axis say little.", "The remaining notes are on the crystal's structure and ground state.", "The magnetic order is undecided, since the lowest states are too close to rank with confidence.", "The gap depends on the order: in r²SCAN+U and on the same k-points, another state, with opposed spins and no net moment, has a gap that is 0.47 eV wider.", "The electrons with a U may settle in several states, and this is the lowest that a search found in this cell."]}, "run_times": {"this_property": ["r²SCAN+U single point with electric field gradients (20 atoms, 160 k-points, spin-polarised): 1.9 min on 16 vCPUs (Intel Xeon).", "r²SCAN+U single point (20 atoms, 160 k-points, spin-polarised): 38 s on 16 vCPUs (AMD EPYC).", "Together these used 40 vCPU-minutes."]}}